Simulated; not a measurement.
{"formula": "Li2PbSnSeS3", "space_group": "Cm", "property": "refractive index and optical absorption", "method": {"name": "r²SCAN by independent particles, moved to HSE06's gap, without excitons, local fields, phonons or spin–orbit coupling", "program": "dft", "known_error": "In our tests on 54 crystals with direct gaps over 1.2 eV, it missed the refractive index measured below the gap by 3% on average, while Abbe numbers were about a quarter too high, and absorption near the edge was often only half the measured."}, "notes": ["If p, d or f levels of Pb form a band edge, spin–orbit coupling mixes them, which can brighten a weak or forbidden transition, though not one that parity forbids.", "The onsets share the error of HSE06's gap. In our tests on 56 compounds of Tl, Pb or Bi, HSE06 without spin–orbit coupling missed the measured gap by 0.5 eV on average, and was usually too wide.", "Coordinates of k are in the reciprocal axes of the conventional cell.", "The remaining notes are on the crystal's structure and ground state.", "The gap in r²SCAN is typically 20 to 30% too narrow, by our tests.", "With spin–orbit coupling a gap in r²SCAN is usually too narrow, so it needn't be nearer the real one than the gap without."], "caution": "Some of these results are doubtful; see the notes after them.", "values": {"refractive_index_at_long_wavelengths": 2.57, "electronic_permittivity": 6.63, "refractive_index_at_589_nm": 2.83, "refractive_index_at_589_nm_by_polarisation": {"at 24° from a": 2.76, "along b": 2.84, "at 16° from c": 2.89}, "birefringence_at_long_wavelengths": 0.074, "birefringence_at_589_nm": 0.127, "abbe_number": 6.9, "onset_of_direct_absorption_at_1_per_μm_eV": 2.94, "onset_above_band_gap_eV": 0.21, "onset_of_direct_absorption_at_10_per_μm_eV": 3.09, "direct_absorption_at_589_nm_per_μm": 0, "efficiency_of_an_ideal_solar_cell_0.5_μm_thick_by_direct_absorption_percent": 4.9}, "structure": {"cell": {"a": 8.304, "b": 9.458, "c": 6.296, "beta": 130.67}, "sites": [["Li", "4b", 0, 0.2403, 0], ["Pb", "2a", 0.4998, 0, 0.4557], ["Sn", "2a", 0.0219, 0, 0.5176], ["Se", "2a", 0.6308, 0, 0.0935], ["S", "2a", 0.0732, 0, 0.9411], ["S", "4b", 0.1764, 0.2103, 0.5046]], "relaxed_in": "r²SCAN", "starting_structure": "a calculated one from the Open Quantum Materials Database"}, "ground_state": {"method": "r²SCAN", "program": "dft", "energy_above_hull_meV_per_atom": 34, "magnetic_order": "none"}, "notes_on_the_results": {"notes": ["Every transition is moved up by 0.41 eV, which makes the least direct gap 2.91 eV, as in HSE06. The band gap in HSE06 is 2.73 eV, and without phonons nothing is absorbed between the two.", "The transition across r²SCAN's least direct gap, at a point near k = (0.83, 0.29, −0.27), is weak: its Kane energy 2|p|²/m is 0.90 eV, as a mean over polarisations. The first transition at that point whose mean Kane energy is 1 eV or more lies 0.49 eV higher.", "The polarisations' onsets lie close together: their spread, from where one reaches 1 per μm to where all do, is 0.07 eV.", "Up to 10 eV, the mean ε₂, smoothed by 0.1 eV, has peaks of 10 at 3.7 eV and 8.0 at 6.7 eV.", "Sunlight (AM1.5G) offers 3.7 mA/cm² above the band gap of 2.73 eV, of which a film 500 nm thick on a mirror, with no reflection at its front, absorbs 2.2 by direct transitions. With only the radiative loss of a perfect absorber with that gap, a film's efficiency would be 4.9%.", "Spin–orbit coupling, which is left out, narrows the least direct gap by 0.75 eV, and may move the onsets by as much. The Abbe number would be lower, with the edge so near to blue light. A solar cell's efficiency could be far from this one."]}, "run_times": {"this_property": ["HSE06 single point with band energies (8 atoms, 60 k-points, bands at 11 k-points): 29 s on 16 vCPUs (Intel Xeon).", "r²SCAN single point with independent-particle optics (8 atoms, 90 k-points, 70 bands, k·p interpolation between the k-points): 62 s on 4 vCPUs (Intel Xeon).", "r²SCAN single point with independent-particle optics (8 atoms, 90 k-points, 1 k-point for the optics, 17 empty bands): 28 s on 4 vCPUs (Intel Xeon).", "Together these used 14 vCPU-minutes."]}}